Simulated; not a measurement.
{"reaction": "[As(OH)₃] + C₂H₅NO₂ ⇌ [As(C₂H₄NO₂)(OH)₂] + H₂O", "what": "Exchange of hydroxide, oxide or water for C₂H₅NO₂, to give As(III) with 1 × glycinate, at a net charge of 0", "ligand": {"name": "glycinate", "as_a_neutral_molecule": "C₂H₅NO₂", "SMILES_without_its_movable_protons,_and_with_its_donors_numbered": "[NH2:1]CC([O-:2])=[O:3]"}, "about": "An equilibrium in water at 25 °C and infinite dilution, of the sort that decides what wet etches, cleans and polishes dissolve and keep in solution. A complex here has one central atom, and is given in its lowest form found, with whatever number of bound waters that has. Ions and ligands are crossed to fill series, so many of these species would really precipitate, polymerise or react further, or form too slowly to be seen, and none of that is considered.", "series": ["Exchange of hydroxide, oxide or water for C₂H₅NO₂, to give M(III) with 1 × glycinate, at a net charge of 0", "Exchange of hydroxide, oxide or water for L, with a charge of 0, to give As(III) with 1 × L, at a net charge of 0", "Exchange of hydroxide, oxide or water for C₂H₅NO₂, to give As(III) with n × glycinate, at a net charge of 0", "Exchange of hydroxide, oxide or water for C₂H₅NO₂, to give As(III) with 1 × glycinate, at a net charge of q"], "method": {"solvent": "There are two models of the water, both inside a continuum. The fuller one gives each solute 12 explicit outer waters, beyond any that are bound to its centre. The other has no outer waters. The continuum has no hydrogen bonds, and hydrates small or highly charged ions too weakly, so without outer waters a reaction that neutralises charge is often too favourable by many powers of ten.", "structures": "The learned potential OrbMol-v2, with a cheap continuum and corrections from DFT, searched the number of bound waters, the donors, the protons' places, the shape and the conformation. The lowest forms were then relaxed in B3LYP-D4 by PySCF, in C-PCM water with SMD's radii, with def2-SVP on H to F, def2-TZVP on heavier atoms (less the main groups' f functions), and diffuse functions on N, chalcogens and halogens. They were ranked by their free energy in ωB97M-V, the main method, less 8 kJ/mol for each bound water, which is our estimate of its gain from outer waters. The lowest was given outer waters, as were any close second and any likely form with one or two more bound waters, which may last only among outer ones. The lowest of those was then taken, by that method and the potential's vibrations, or by DFT's own where those were in doubt. It's used in every method. The model with no outer waters uses the form from which that cluster was begun, which needn't be its own lowest. Except under its clusters, a species is described below as it is with no outer waters.", "outer_waters": "The learned potential searched about 250 arrangements of the outer waters on that form, and B3LYP-D4 relaxed the whole of the likeliest cluster in which the solute keeps its protons and ligands. Its vibrations are from one-sided differences of DFT's forces, less the potential's estimate of their anharmonic error. A solute X has the chemical potential of X(H₂O)₁₂, less that of (H₂O)₁₂ at a twelfth of the liquid's concentration. One minimum so stands for the liquid's many arrangements. Bound waters may come off as it relaxes, which leaves more than 12 outer ones, and those further ones are subtracted at water's own chemical potential. The solute's conformation isn't searched again among the waters, so it may keep an inner hydrogen bond that they would really open. A free ligand, or an ion with only water's ligands, usually has the mean of two or three independent searches. Any CCSD(T) value with outer waters is ωB97M-V's, plus what CCSD(T) changes in the reaction without them, in which each proton is for this counted as H₃O⁺ less H₂O. There is none if a species has another form among the waters.", "free_energies": "All methods share the terms for nuclear motion: a rigid rotor with B3LYP-D4's unscaled harmonic vibrations, from differences of its forces, with Grimme's free-rotor entropy for modes under about 100 cm⁻¹. Small imaginary wavenumbers, which waters' nearly free turns often give, count as real. The terms include the spin's multiplicity and the symmetry number, which for a complex and its clusters is that of its donors on the nearest ideal polyhedron, halved if it's chiral and its ligand isn't. A linear complex has the whole molecule's, if that is larger. Other forms, conformers and orbital degeneracy aren't counted. Solutes are at 1 mol/L, and water is the pure liquid.", "energies": "Final energies are single points by PySCF, in the def2-TZVPD basis with density fitting, in SMD's continuum of water at 25 °C, with SMD18's radii for Br and I and at least 2 Å for each metal. Elements past Kr have def2's scalar-relativistic core potentials, and there is no other relativity, no spin–orbit coupling and no counterpoise correction. The second continuum is C-PCM, with 1.2 times the van der Waals radii (1.32 Å for H, and at least 2.4 Å for metals) and no surface tensions. The values in a vacuum are on the same structures. There most ions with two or more negative charges don't bind their last electrons, which only the basis holds in. CCSD(T) is a composite estimate of its basis limit in a vacuum, with ωB97M-V's solvation energy added: Hartree–Fock in quadruple zeta, MP2's correlation extrapolated from triple and quadruple zeta (both by PySCF), and Psi4's DLPNO-CCSD(T) less its local MP2 in triple zeta, with its normal cut-offs, but for a tight one on pairs and looser ones on triples. The bases are jun-cc-pV(n+d)Z for H, B to F and Al to Cl, cc-pwCVnZ for the d block, and aug-cc-pwCVnZ less its highest diffuse shell for the heavier p block, with core potentials from Cu on. The d block's outer cores and the heavier p block's d shells are correlated, and other cores are frozen. On 14 small reactions of ours, the local approximation was 0.014 eV (0.6% of their mean size) from canonical CCSD(T) on average, and at most 0.04 eV (3%), and bound every complex a little too weakly.", "water": "With outer waters, a water molecule's chemical potential is the step from (H₂O)₁₂ to (H₂O)₁₃, by the means of about 16 searches of each. Without them, it's that of one molecule in the continuum, at 55.34 mol/L.", "properties": "Charges, spins and Wiberg's bond orders are of ωB97M-V's orbitals in SMD, in intrinsic atomic orbitals that are built on the free atoms' Hartree–Fock orbitals. The frontier levels are that calculation's too, where the lowest empty one is often a diffuse state, and the dipole is about the centre of mass.", "tests": "Of 464 species that were searched again with twice the starts, 13 came out over 14 kJ/mol lower with outer waters, which is 2.5 powers of ten in a constant, and 13 as much higher. The largest fall was 25 kJ/mol. Of 925 searches of outer waters on ions that had several, 1 ended over 25 kJ/mol above their middle one, or the lower of two. Such a stray is left out, but wouldn't be noticed in a complex with a ligand, which nearly always has only one. In 189 reactions with no outer waters, ωB97M-V/def2-QZVPPD was 2.9 kJ/mol from the main method on average (4.2% of their free energies' mean size). In 189 reactions with no outer waters, ωB97M-V by Psi4 was 0.9 kJ/mol from the main method on average (1.3% of their free energies' mean size).", "runs": "The runs below include those on rival forms, whose warnings needn't apply to the forms that are used."}, "doubts": ["Some of these results are doubtful; see the notes after them."], "results": [{"model": "with 12 outer waters", "equation": "[As(OH)₃] + C₂H₅NO₂ ⇌ [As(C₂H₄NO₂)(OH)₂] + H₂O", "known_error": "We found too few measured constants of this sort to check it. As a rough guide, this is the check of our binding constants. Against 553 binding constants that were measured, or follow from measured constants, ωB97M-V's values with 12 outer waters were 2.5 powers of ten off on average (50% of their mean size), with a mean error of +1.8.", "scatter": "Independent searches of one solute's outer waters scatter by about 6 kJ/mol, which here is a standard deviation of about 1.3 in the value.", "log₁₀ K of exchange": {"ωB97M-V": -5.5, "PBE0-D3(BJ)": -5.9, "r²SCAN-D4": -5.9, "CCSD(T)": -5.4}, "agreement": "The 4 methods agree in sign, and span 0.5, or 9% of ωB97M-V's value. They share the structures and the model of the water, whose errors aren't in that spread."}, {"model": "with no outer waters", "equation": "[As(OH)₃] + C₂H₅NO₂ ⇌ [As(C₂H₄NO₂)(OH)₂] + H₂O", "known_error": "We found too few measured constants of this sort to check it. As a rough guide, this is the check of our binding constants. Against 553 binding constants that were measured, or follow from measured constants, ωB97M-V's values with no outer waters were 9.3 powers of ten off on average (185% of their mean size), with a mean error of +9.3.", "log₁₀ K of exchange": {"ωB97M-V": -6.5, "PBE0-D3(BJ)": -5.9, "r²SCAN-D4": -6.4, "LC-ωPBE-D3(BJ)": -6.7, "CCSD(T)": -6.4}, "agreement": "The 5 methods agree in sign, and span 0.8, or 12% of ωB97M-V's value. They share the structures and the model of the water, whose errors aren't in that spread.", "in_another_continuum": {"ωB97M-V in C-PCM": -4.8}}], "free_energy's_parts_kJ_per_mol": {"ωB97M-V energy in a vacuum": -76.8, "ωB97M-V SMD solvation": 97.5, "B3LYP-D4 nuclear motion, with spin and symmetry": 16.3, "total with no outer waters": 36.9, "ωB97M-V change to the model with outer waters": -5.7, "total with 12 outer waters": 31.1}, "species": [{"species": "[As(OH)₃]", "spin": "singlet", "coordination_number": 3, "shape": "trigonal pyramidal", "bonds_to_the_centre": [{"donor": "OH", "B3LYP-D4_lengths_Å": [1.812, 1.813, 1.828], "ωB97M-V_bond_orders": [0.8, 0.8, 0.78]}], "ωB97M-V_charges_e": {"As": 1.37, "OH, on average": -0.46}, "most_positive_proton": {"on": "O", "ωB97M-V_charge_e": 0.409, "B3LYP-D4_bond_length_Å": 0.972}, "ωB97M-V_levels_eV": {"highest filled": -9.867, "lowest empty": 1.275}, "ωB97M-V_dipole_D": 6.51, "ωB97M-V_SMD_solvation_energy_kJ_per_mol": -93.2, "CCSD_T1_diagnostic": 0.0151, "B3LYP-D4_zero_point_energy_kJ_per_mol": 103.4, "B3LYP-D4_symmetric_stretch_of_the_bonds_to_the_centre_cm⁻¹": 636, "symmetry_number": 3, "searched": {"relaxations by the learned potential": 264, "constitutions ranked by DFT": 7, "forms that DFT began to relax": 8}, "its_clusters_with_outer_waters": [{"hydrogen_bonds_given_to_the_outer_waters": 3, "hydrogen_bonds_taken_from_them": 4, "ωB97M-V_charge_on_them_e": 0.0, "B3LYP-D4_bonds_to_the_centre_Å": {"OH": [1.79, 1.818, 1.839]}, "ωB97M-V_chemical_potential_less_that_with_no_outer_waters_kJ_per_mol": 15.4}, {"hydrogen_bonds_given_to_the_outer_waters": 3, "hydrogen_bonds_taken_from_them": 3, "ωB97M-V_charge_on_them_e": 0.01, "B3LYP-D4_bonds_to_the_centre_Å": {"OH": [1.804, 1.807, 1.829]}, "ωB97M-V_chemical_potential_less_that_with_no_outer_waters_kJ_per_mol": 18.3}, {"hydrogen_bonds_given_to_the_outer_waters": 3, "hydrogen_bonds_taken_from_them": 4, "ωB97M-V_charge_on_them_e": -0.03, "B3LYP-D4_bonds_to_the_centre_Å": {"OH": [1.805, 1.807, 1.829]}, "ωB97M-V_chemical_potential_less_that_with_no_outer_waters_kJ_per_mol": 13.8}]}, {"species": "C₂H₅NO₂", "spin": "singlet", "the_ligands'_movable_protons_are_on": {"amine N": 1}, "most_positive_proton": {"on": "N", "ωB97M-V_charge_e": 0.39, "B3LYP-D4_bond_length_Å": 1.029}, "ωB97M-V_most_negative_donor's_charge_e": -0.76, "ωB97M-V_levels_eV": {"highest filled": -9.966, "lowest empty": 1.012}, "ωB97M-V_dipole_D": 15.44, "ωB97M-V_SMD_solvation_energy_kJ_per_mol": -195.6, "CCSD_T1_diagnostic": 0.016, "B3LYP-D4_zero_point_energy_kJ_per_mol": 213.5, "symmetry_number": 1, "searched": {"relaxations by the learned potential": 264, "constitutions ranked by DFT": 4, "forms that DFT began to relax": 11}, "its_clusters_with_outer_waters": [{"hydrogen_bonds_given_to_the_outer_waters": 3, "hydrogen_bonds_taken_from_them": 3, "ωB97M-V_charge_on_them_e": -0.06, "ωB97M-V_chemical_potential_less_that_with_no_outer_waters_kJ_per_mol": -8.4}, {"hydrogen_bonds_given_to_the_outer_waters": 2, "hydrogen_bonds_taken_from_them": 3, "ωB97M-V_charge_on_them_e": -0.11, "ωB97M-V_chemical_potential_less_that_with_no_outer_waters_kJ_per_mol": -5.4}, {"hydrogen_bonds_given_to_the_outer_waters": 3, "hydrogen_bonds_taken_from_them": 5, "ωB97M-V_charge_on_them_e": -0.12, "ωB97M-V_chemical_potential_less_that_with_no_outer_waters_kJ_per_mol": -6.4}]}, {"species": "[As(C₂H₄NO₂)(OH)₂]", "spin": "singlet", "coordination_number": 4, "shape": "seesaw", "opposite_each_other": ["OH and carboxyl O of C₂H₄NO₂"], "bonds_to_the_centre": [{"donor": "amine N of C₂H₄NO₂", "B3LYP-D4_lengths_Å": [2.067], "ωB97M-V_bond_orders": [0.59]}, {"donor": "carboxyl O of C₂H₄NO₂", "B3LYP-D4_lengths_Å": [2.47], "ωB97M-V_bond_orders": [0.17]}, {"donor": "OH", "B3LYP-D4_lengths_Å": [1.797, 1.83], "ωB97M-V_bond_orders": [0.84, 0.77]}], "ωB97M-V_charges_e": {"As": 1.34, "C₂H₄NO₂": -0.46, "OH, on average": -0.44}, "most_positive_proton": {"on": "O", "ωB97M-V_charge_e": 0.408, "B3LYP-D4_bond_length_Å": 0.972}, "ωB97M-V_levels_eV": {"highest filled": -9.626, "lowest empty": 1.08}, "ωB97M-V_dipole_D": 11.43, "ωB97M-V_SMD_solvation_energy_kJ_per_mol": -160.6, "CCSD_T1_diagnostic": 0.0158, "B3LYP-D4_zero_point_energy_kJ_per_mol": 256.4, "symmetry_number": 0.5, "searched": {"relaxations by the learned potential": 176, "constitutions ranked by DFT": 19, "forms that DFT began to relax": 9}, "other_forms": [{"form": "[AsO(C₂H₄NO₂)]", "spin": "singlet", "shape": "trigonal pyramidal", "donors": {"amine N of C₂H₄NO₂": 1, "carboxyl O of C₂H₄NO₂": 1, "O": 1}, "free_energy_above_it_with_no_outer_waters_kJ_per_mol": {"ωB97M-V": 9.7, "PBE0-D3(BJ)": 9.8, "r²SCAN-D4": 9.9, "LC-ωPBE-D3(BJ)": 8.8}}], "B3LYP-D4_harmonic_wavenumbers_cm⁻¹": "54 96 139 148 178 218 266 289 307 389 445 511 574 584 643 692 755 910 951 973 1002 1054 1151 1166 1313 1356 1404 1444 1558 1616 3087 3153 3432 3502 3739 3763", "B3LYP-D4_atoms_Å": "As 0.000 0.000 0.000; N 0.054 -0.546 1.993; C 0.922 -1.696 2.321; C 2.232 -1.657 1.526; O 2.240 -0.914 0.496; O 3.173 -2.375 1.921; H 0.352 0.297 2.500; H -0.916 -0.729 2.276; H 1.129 -1.714 3.400; H 0.390 -2.621 2.054; O -1.518 0.970 0.319; O 0.941 1.515 0.221; H -2.285 0.465 0.002; H 1.883 1.272 0.244", "its_clusters_with_outer_waters": [{"hydrogen_bonds_given_to_the_outer_waters": 4, "hydrogen_bonds_taken_from_them": 4, "ωB97M-V_charge_on_them_e": -0.02, "B3LYP-D4_bonds_to_the_centre_Å": {"amine N of C₂H₄NO₂": [2.038], "carboxyl O of C₂H₄NO₂": [2.452], "OH": [1.798, 1.835]}, "ωB97M-V_chemical_potential_less_that_with_no_outer_waters_kJ_per_mol": -5.7}], "the_first_cluster's_B3LYP-D4_atoms_Å": "As 0.000 0.000 0.000; N -0.396 -0.282 1.979; C 0.565 -1.041 2.804; C 1.964 -1.107 2.198; O 2.074 -0.880 0.968; O 2.918 -1.420 2.965; H -0.536 0.666 2.392; H -1.314 -0.774 2.006; H 0.613 -0.603 3.809; H 0.211 -2.079 2.904; O -1.587 0.904 -0.174; O 0.836 1.580 0.186; H -2.272 0.303 -0.567; H 1.704 1.556 0.680; O 5.027 0.079 2.060; H 4.362 -0.561 2.415; H 5.579 0.318 2.820; O 1.576 5.838 1.020; H 0.874 5.143 1.071; H 1.485 6.350 1.838; O 3.046 1.987 1.650; H 3.806 1.365 1.735; H 3.424 2.863 1.387; O -3.139 1.937 1.834; H -2.528 1.641 1.115; H -2.575 1.939 2.626; O 1.978 2.141 4.209; H 2.386 2.088 3.312; H 2.280 1.328 4.674; O -0.633 2.221 3.394; H -0.546 2.891 2.681; H 0.275 2.167 3.785; O -2.691 -1.970 2.141; H -3.500 -1.426 1.990; H -2.774 -2.299 3.049; O 2.920 -0.213 5.403; H 2.894 -0.749 4.572; H 2.277 -0.634 5.994; O 3.945 4.479 0.965; H 4.275 4.527 0.055; H 3.106 5.008 0.964; O -4.704 -0.233 1.478; H -4.243 0.616 1.712; H -5.610 -0.164 1.813; O -3.637 -0.704 -1.022; H -4.162 -0.329 -1.744; H -4.177 -0.564 -0.209; O -0.288 3.841 1.132; H 0.063 3.022 0.695; H -1.127 4.033 0.687"}], "notes_on_the_results": {"doubts": ["[As(OH)₃]: In a cluster with outer waters: It has an imaginary wavenumber of 101i cm⁻¹, which was counted as real, so it may not be a minimum."]}, "run_times": ["a search by a learned potential (OrbMol-v2, with a cheap continuum), with single points by B3LYP-D4 in C-PCM water in PySCF, 4 runs (3 to 10 atoms): 18 to 89 s each on 8 vCPUs (AMD EPYC, Intel Xeon).", "relaxation of the likeliest forms by B3LYP-D4 in C-PCM water, in PySCF, 5 runs (3 to 10 atoms): 17 to 198 s each on 4 vCPUs (AMD EPYC).", "a search by a learned potential (OrbMol-v2, with a cheap continuum), with single points and forces by B3LYP-D4 in C-PCM water in PySCF, 2 runs (10 to 17 atoms): 76 to 433 s each on 8 vCPUs (AMD EPYC).", "vibrations by B3LYP-D4 in C-PCM water, in PySCF, 4 runs (3 to 11 atoms): 5 to 176 s each on 4 vCPUs (AMD EPYC).", "def2-TZVPD single points in PySCF, in four functionals in SMD water, and in ωB97M-V also in C-PCM and a vacuum, 10 runs (3 to 14 atoms): 11 to 212 s each on 4 vCPUs (AMD EPYC, Intel Xeon).", "a search for forms with more bound waters by a learned potential (OrbMol-v2, with a cheap continuum), with single points by B3LYP-D4 in C-PCM water in PySCF (10 atoms): 20 s on 8 vCPUs (AMD EPYC).", "a search of outer waters by a learned potential (OrbMol-v2, with a cheap continuum), 7 runs (43 to 50 atoms): 624 to 1,175 s each on 32 vCPUs (AMD EPYC).", "relaxation with outer waters by B3LYP-D4 in C-PCM water, in PySCF, 7 runs (43 to 50 atoms): 357 to 733 s each on 16 vCPUs (AMD EPYC, Intel Xeon).", "vibrations with outer waters by B3LYP-D4 in C-PCM water, in PySCF, 8 runs (43 to 50 atoms): 1,187 to 2,010 s each on 32 vCPUs (AMD EPYC, Intel Xeon).", "def2-TZVPD single points in PySCF, in three functionals in SMD water, 7 runs (43 to 50 atoms): 483 to 933 s each on 16 vCPUs (AMD EPYC).", "relaxation of the likeliest forms by B3LYP-D4 in C-PCM water, in PySCF (17 atoms): 524 s on 8 vCPUs (AMD EPYC).", "vibrations by B3LYP-D4 in C-PCM water, in PySCF (14 atoms): 206 s on 16 vCPUs (AMD EPYC)."]}